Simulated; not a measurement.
{"formula": "V3CoNi2", "space_group": "P4/mmm", "property": "magnetocrystalline anisotropy and orbital moments", "method": {"name": "r²SCAN with spin–orbit coupling, in the projected form, by second variation, summed by tetrahedra", "program": "dft", "known_error": "On 20 ferromagnetic metals in our tests, given their measured structures and orders, it had the measured easy direction for 16 and the anisotropy constant within a factor of two for 10, but another order can reverse its sign. r²SCAN has no unique form for spins that can tilt. On 60 random magnets with small cells, in the DFT code but with smearing, older PAW data and coarser k-meshes, the spin–orbit part in its multicollinear form, which we trust less, differed from the projected form's by a median of 21%, and had the other sign for 6. In the projected form, second variation came within 10% of self-consistent runs for 56 of the 58 of those that had both."}, "notes": ["In the calculated order, spins are opposed in all of the Co–Co pairs at 2.53 Å and in none at 3.57 Å. The real crystal's pattern can be another.", "The anisotropy is for 0 K, and includes the dipolar energy. We haven't tested the orbital moments against measurements.", "The remaining notes are on the crystal's structure and ground state.", "r²SCAN puts the magnetic metals Cr, Fe and Co too low in energy beside many of their compounds, so one that has been made can seem unstable, most of all where that element is among its competing phases.", "r²SCAN can give a metal moments that are too large, or that the real one lacks, and can choose the wrong order."], "structure": {"cell": {"a": 2.527, "c": 10.897}, "sites": [["V", "1a", 0, 0, 0], ["V", "2g", 0, 0, 0.3388], ["Co", "1d", 0.5, 0.5, 0.5], ["Ni", "2h", 0.5, 0.5, 0.168]], "relaxed_in": "r²SCAN", "starting_structure": "a calculated one from the Alexandria database"}, "values": {"anisotropy_constant_MJ_per_m3": 0.15, "anisotropy_energy_meV_per_magnetic_atom": 0.065, "easy_axis": "c", "direction_is_clear_of_the_k_point_error": true, "orbital_moments_μB": {"spins along c": {"Co": 0.047, "Ni": 0.004}, "spins along a": {"Co": 0.037, "Ni": 0.005}}}, "ground_state": {"method": "r²SCAN", "program": "dft", "energy_above_hull_meV_per_atom": 59, "magnetic_order": "antiferromagnetic"}, "notes_on_the_results": {"notes": ["Spin–orbit coupling is added to the collinear state by second variation. In r²SCAN the spin moments within atomic spheres are Co ±1.02, Ni ±0.06 μB.", "The easy axis is c. Spins at right angles to it, along a, cost 0.065 meV per magnetic atom more, so K = 0.150 MJ/m³, to within about 0.003 from the k-points and how they are summed.", "In meV per magnetic atom, the energy along a less that along c is made of +0.061 from spin–orbit coupling in second variation with smearing, −0.002 from removing the smearing and +0.006 from the dipolar fields between the atoms (without a sample's shape). Half the change in each element's spin–orbit energy is V −0.001, Co +0.056, Ni +0.005. That splits what two elements cause together equally between them, and would add up to the first part if second order were exact.", "Orbital moments are means over a site's atoms, projected on orthogonalised (Löwdin) atomic orbitals, in second variation, and positive where parallel to the atom's spin.", "The dipolar part is summed over the spin density of the run without spin–orbit coupling. It leaves out each atom's field on itself, taking an atom to be all the points that lie nearest to it.", "In its projected form, r²SCAN sees the spin density only along the direction that is being tested, so a tilt of the spins away from that direction has no exchange field.", "The finest k-mesh has 2,304 points. The directions' energies are summed on it by tetrahedra, which have no smearing but converge more slowly with the k-mesh. The density, the spin and orbital moments and the elements' shares have a Gaussian smearing of 0.1 eV. The PAW data and the cutoff, of 561 eV, are the defaults of the DFT code."]}, "run_times": {"this_property": ["r²SCAN single point (12 atoms, 288 k-points, spin-polarised): 33 s on 4 vCPUs (Intel Xeon).", "NumPy and SciPy, dipolar sum over the spin density: 6 s on 4 vCPUs (Intel Xeon).", "r²SCAN single point with force-theorem magnetic anisotropy, continued from the converged state (12 atoms, 288 k-points, 2,304-point k-mesh for the non-self-consistent bands, spin-polarised): 5.6 min on 4 vCPUs (Intel Xeon).", "Together these used 25 vCPU-minutes."]}}